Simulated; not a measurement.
{"formula": "TiNi3Al2", "space_group": "P-3m1", "property": "Bader charges", "method": {"name": "r²SCAN, with Bader's analysis of the density", "program": "our DFT code", "known_error": "In our tests on over 100 crystals, our DFT code's and VASP's mean charges of an element differed by 0.01 e in the median, and by about 0.3 e at most, in perchlorates, where our DFT code's match a calculation with all the electrons."}, "notes": ["Sites are numbered by element in the order of the structure's list, and are given only where an element's atoms differ by 0.05 e or more.", "A Bader charge is not an oxidation state: in a salt it's usually smaller, and in an alloy it also counts how the atoms share the space.", "Our own script averages the atoms' charges, and gives any maximum of the density on a bond between two like atoms of a non-metal or metalloid to those atoms.", "Electrons between the atoms, as in an electride, count as an atom's unless the density has a maximum there."], "structure": {"cell": {"a": 4.105, "c": 10.077}, "sites": [["Ti", "2d", "1/3", "2/3", 0.1654], ["Ni", "2c", 0, 0, 0.2516], ["Ni", "2d", "1/3", "2/3", 0.4161], ["Ni", "2d", "1/3", "2/3", 0.9089], ["Al", "1a", 0, 0, 0], ["Al", "1b", 0, 0, 0.5], ["Al", "2d", "1/3", "2/3", 0.6627]], "relaxed_in": "r²SCAN", "starting_structure": "a calculated one from the Alexandria database"}, "values": {"mean_charges_e": {"Ti": 1.41, "Ni": -1.61, "Al": 1.7}, "charges_of_unlike_sites_e": {"Ni1": -1.5, "Ni2": -1.78, "Ni3": -1.53, "Al1": 1.57, "Al2": 1.79, "Al3": 1.73}, "mean_basin_volumes_Å3": {"Ti": 9.3, "Ni": 17.0, "Al": 6.6}}, "ground_state": {"method": "r²SCAN", "program": "our DFT code", "energy_above_hull_meV_per_atom": 11, "magnetic_order": "none"}, "run_times": {"this_property": ["Our DFT code, r²SCAN single point with Bader charges (12 atoms, 576 k-points): 38 s on 4 vCPUs (AMD EPYC)."]}}